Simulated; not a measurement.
{"formula": "Sr2Ag4AuZn3", "space_group": "P-4m2", "property": "orbital make-up of the electronic states", "method": {"name": "r²SCAN, with Löwdin's projections of the states", "program": "our DFT code", "known_error": "In our tests on 61 crystals, our DFT code and VASP agreed within 0.05 eV on a centre and 1 point on a share nine times in ten, but another choice of orbitals often changes a share by 10 to 60% of itself, and typically moves a centre by 0.1 eV, or by 0.3 for an early metal's d and 0.7 for a metal's p."}, "notes": ["Our DFT code projects the states on free atoms' orbitals, made orthogonal by Löwdin's method, and our own script averages over energy, so counts and shares are approximate.", "A shell's centre is the mean energy of the middle 80% of its filled states, over all its element's atoms, and its marks are the means around their 10% and 90% points. Its count includes its share of the bonds, so a formally empty shell has one too.", "In our tests against measurement (in arXiv:1505.05245 and arXiv:2007.11150), r²SCAN put the d states of Zn and Cd 1.6 to 3.2 eV too high.", "Energies are from the Fermi level, and states are counted down to −12 eV, or −17 for Zn 3d. A shell may have gaps between its marks, so its centre is a mean and needn't be a level. Weight in a distant band can pull a mark far out, and the centre too.", "Densities of states are of both spins, and are converged to about 5%, except beside narrow peaks and in dips. Those at the Fermi level are averaged over about 0.1 eV, so beside a steep edge they take in its tail.", "The empty d shell of Sr is projected on for the shares, and not for the counts.", "The d shell of Sr is wide enough to take in part of the neighbours' states, so its weight at the Fermi level can be too high.", "These states are calculated without spin–orbit coupling, which would split Au 5d."], "caution": "Some of these results are doubtful; see the notes after them.", "structure": {"cell": {"a": 4.608, "c": 10.414}, "sites": [["Sr", "2g", 0, 0.5, 0.2537], ["Ag", "1a", 0, 0, 0], ["Ag", "1b", 0.5, 0.5, 0], ["Ag", "2g", 0, 0.5, 0.6396], ["Au", "1c", 0.5, 0.5, 0.5], ["Zn", "1d", 0, 0, 0.5], ["Zn", "2g", 0, 0.5, 0.8834]], "relaxed_in": "r²SCAN", "starting_structure": "a calculated one from the Alexandria database"}, "values": {"filled_shells": {"Ag 4d": {"electrons_per_atom": 9.9, "centre_eV": -5.12, "lower_mark_eV": -6.2, "upper_mark_eV": -4.1}, "Au 5d": {"electrons_per_atom": 9.8, "centre_eV": -4.44, "lower_mark_eV": -5.8, "upper_mark_eV": -3.2}, "Zn 3d": {"electrons_per_atom": 10.0, "centre_eV": -7.53, "lower_mark_eV": -7.6, "upper_mark_eV": -7.0}}, "states_at_the_fermi_level_per_eV_per_atom": 0.43, "mean_states_per_eV_per_atom_in_ranges_from_the_fermi_level": {"−1.5 to 0 eV": 0.31, "−0.3 to 0 eV": 0.42, "0 to 0.3 eV": 0.45, "0 to 1.5 eV": 0.47}, "shares_at_the_fermi_level_percent": {"Sr 4d": 28, "Ag 4d": 4, "Au 5d": 1, "the rest": 67}, "states_at_the_fermi_level_per_eV_per_atom_of_its_element": {"Sr 4d": 0.6, "Ag 4d": 0.039, "Au 5d": 0.06, "Zn 3d": 0.005}}, "ground_state": {"method": "r²SCAN", "program": "our DFT code", "energy_above_hull_meV_per_atom": 83, "magnetic_order": "none"}, "notes_on_the_results": {"notes": ["Within 1.5 eV of the Fermi level the density of states, per eV and atom and averaged over about 0.1 eV, is highest (0.54) at +0.80 eV. Within 1.5 eV of the Fermi level it is lowest (0.23) at −0.70 eV.", "The rest of the states lies in shells that aren't named, such as most elements' outer s, or in no orbital, as between the atoms. At the Fermi level it is so large that the named shells are a poor description. Most metals' empty p shells aren't projected on, so their neighbours' counts and shares take in part of that weight."]}, "run_times": {"this_property": ["Our DFT code, r²SCAN single point with density of states, 2 runs (10 atoms, 256 k-points, 1,372-point k-mesh for the density of states): 51 to 53 s each on 16 vCPUs.", "Of these, the runs added for the analysis of the shells (methods run: r²SCAN) used 14 vCPU-minutes.", "Of these, the runs added for the analysis of the Fermi level (methods run: r²SCAN) used 14 vCPU-minutes.", "A calculation may also rest on runs that weren't added for it."]}}